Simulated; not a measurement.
{"formula": "SrAgMgF6", "space_group": "P4_2nm", "property": "relaxed structure and formation energy", "method": {"name": "r²SCAN", "program": "dft", "known_error": "On oxides and halides in our tests, it missed measured formation enthalpies by 0.07 eV per atom and volumes by 1% on average. Its competing phases and elements may have used any of our builds. Put on one zero, their energies agreed within 0.13 meV per atom in nine of ten, but about one magnetic run in fifty ended in another state."}, "notes": ["A learned potential took the relaxation's first steps, and DFT finished it. No distortion of lower symmetry was looked for, except any that an order of spins or orbitals brings, so the crystal may be unstable against one.", "The hull is built from a list of measured and predicted phases of these elements, in the same method. Most of those were relaxed by a learned potential and then loosely by DFT, which in a few left the potential's cell as it was.", "In our tests the cohesive energies of 22 transition metals missed by 0.4 eV per atom on average, and a compound carries its elements' errors in proportion.", "A label such as F1 counts that element's sites, in the structure's order.", "Our list of phases has no other structure of this formula, so none was compared.", "Its gap is called direct or indirect in the zone of the magnetic cell, which is twice as large as the crystal's primitive cell and folds its bands.", "r²SCAN can choose the wrong magnetic order, or give one to a crystal that really has none."], "caution": "Some of these results are doubtful; see the notes after them.", "values": {"formation_energy_eV_per_atom": -3.026, "energy_above_hull_meV_per_atom": 119, "cohesive_energy_eV_per_atom": 4.32, "band_gap_eV": 0.77, "gap_is_direct": true, "least_direct_gap_eV": 0.77, "density_g_per_cm3": 4.19, "volume_Å3_per_atom": 14.69, "magnetic_order": "antiferromagnetic", "kind_of_order_is_decided_in_this_method": true, "net_moment_μB_per_formula_unit": 0.0, "dimensions_of_bonding": 3, "is_polar": true, "nearest_neighbours_Å": {"Mg–F": 1.95, "Ag–F": 2.11, "Sr–F": 2.32}, "neighbours": {"Ag": "6 F (2 at 2.11, 2 at 2.27 and 2 at 2.34 Å) [AgF₆ octahedron, uneven bonds, angles 64 to 103°]", "Sr": "6 F (2 at 2.32, 2 at 2.41 and 2 at 2.46 Å) [SrF₆ octahedron, angles 72 to 102°]", "Mg": "6 F (2 at 1.95, 2 at 1.97 and 2 at 2.12 Å) [MgF₆ octahedron, angles 78 to 98°]", "F1": "1 Mg at 1.97 Å, 1 Sr at 2.32 Å and 1 Ag at 2.34 Å", "F2": "1 Ag at 2.11 Å, 1 Mg at 2.12 Å and 1 Sr at 2.46 Å", "F3": "1 Mg at 1.95 Å, 1 Ag at 2.27 Å and 1 Sr at 2.41 Å"}, "shortest_distances_of_other_pairs_Å": {"Ag–Sr": 3.41, "Ag–Mg": 3.51, "Sr–Mg": 3.54}, "lowest_mixture_of_other_formulas": [{"formula": "SrAgF4", "space_group": "I4/mcm", "share_of_atoms": 0.667, "formation_energy_eV_per_atom": -2.799, "structure_is_by_analogy": true}, {"formula": "MgF2", "space_group": "P4_2/mnm", "share_of_atoms": 0.333, "formation_energy_eV_per_atom": -3.835, "structure_is_from": "the Materials Project"}], "energy_above_that_mixture_meV_per_atom": 119}, "structure": {"cell": {"a": 5.027, "c": 10.463}, "sites": [["Ag", "2a", 0, 0, 0], ["Sr", "2a", 0, 0, 0.3261], ["Mg", "2a", 0, 0, 0.6641], ["F", "4c", 0.1748, 0.1748, 0.8108], ["F", "4c", 0.204, 0.204, 0.5163], ["F", "4c", 0.2255, 0.2255, 0.154]], "relaxed_in": "r²SCAN", "before_relaxation": {"source": "a calculated one from the Alexandria database", "space_group": "P4_2nm", "cell": {"a": 5.114, "c": 10.584}, "sites": [["Ag", "2a", 0, 0, 0], ["Sr", "2a", 0, 0, 0.3266], ["Mg", "2a", 0, 0, 0.6646], ["F", "4c", 0.1755, 0.1755, 0.8116], ["F", "4c", 0.1995, 0.1995, 0.5167], ["F", "4c", 0.2246, 0.2246, 0.1559]]}}, "notes_on_the_results": {"notes": ["Through its 6 F, Ag shares edges with 1 Sr and 1 Mg, and corners with 4 Sr and 4 Mg. Through its 6 F, Sr shares edges with 1 Ag and 1 Mg, and corners with 4 Ag and 4 Mg. Through its 6 F, Mg shares edges with 1 Ag and 1 Sr, and corners with 4 Ag and 4 Sr.", "The formation energy is relative to fcc Ag, fcc Sr (ferromagnetic in r²SCAN, unlike the real metal; the moments lower that metal by about 8 meV per Sr atom), hcp Mg and F₂ molecules.", "Without a U, the gap in r²SCAN of a compound with moments on an open d shell can be several times too narrow."]}, "run_times": {"relaxation_and_ground_state": ["The learned potential PET-MAD, first guess at the structure, which DFT may not use (18 atoms): 14 s on 4 vCPUs (AMD EPYC).", "r²SCAN single point, 5 runs (18 atoms): from 14 s (64 k-points, light settings) to 32 s (144 k-points, spin-polarised) on 4 vCPUs (AMD EPYC), summing to 1.9 min.", "r²SCAN single point, 7 runs (spin-polarised): from 10 s (36 atoms, 32 k-points, light settings) to 44 s (36 atoms, 72 k-points) on 16 vCPUs (AMD EPYC), summing to 2.2 min.", "r²SCAN relaxation (18 atoms, 64 k-points, spin-polarised, 6 steps): 20 s on 16 vCPUs (AMD EPYC).", "r²SCAN single point with band energies, 2 runs (36 atoms, 72 k-points, spin-polarised): 82 s (bands at 46 k-points) and 2.2 min (bands at 94 k-points) on 16 vCPUs (AMD EPYC).", "Together these used 1.8 vCPU-hours."]}}